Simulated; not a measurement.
{"formula": "GaAl4P5", "space_group": "Imm2", "property": "point defect", "of": {"defect": "P on Al's site", "site": ["Al", "4d", 0, 0.4002, 0]}, "method": {"name": "HSE06 supercell at one k-point, with the atoms held where r²SCAN left them after a search in PBEsol, and corrected for its size", "program": "VASP 6.6.1, with our DFT code for the band gap and the permittivities, and pydefect 0.10.1 for the correction", "known_error": "This sort of defect wasn't checked systematically, but donors' levels deeper than 0.1 eV were 0.3 eV from measured ones on average, and anion vacancies' 0.5 eV."}, "notes": ["Only the nearest neighbours are listed, so longer bonds may be left out.", "The remaining notes are on the crystal's structure and ground state.", "The gap in r²SCAN is typically 20 to 30% too narrow, by our tests."], "caution": "Some of these results are doubtful; see the notes after them.", "values": {"host_band_gap_eV": 2.27, "stable_charges": [2, 1, 0], "transition_levels": [{"charges": "+2/+1", "above_valence_band_eV": 1.34, "below_conduction_band_eV": 0.94}, {"charges": "+1/0", "above_valence_band_eV": 1.46, "below_conduction_band_eV": 0.81}]}, "structure": {"cell": {"a": 3.873, "b": 19.354, "c": 5.471}, "sites": [["Ga", "2a", 0, 0, 0], ["Al", "4d", 0, 0.1998, 0.0002], ["Al", "4d", 0, 0.4002, 0], ["P", "2b", 0, 0.5, 0.7497], ["P", "4d", 0, 0.0999, 0.7497], ["P", "4d", 0, 0.3, 0.7502]], "relaxed_in": "r²SCAN", "starting_structure": "a guess, made by putting other elements into another crystal's structure, and relaxing or resizing it with learned potentials"}, "ground_state": {"method": "r²SCAN", "program": "our DFT code", "energy_above_hull_meV_per_atom": 2, "magnetic_order": "none"}, "notes_on_the_results": {"notes": ["Charges from +2 to −2 were calculated, in a supercell of 50 atoms whose images lie 9.5 Å apart. There, at one mean-value k-point, away from Γ, VASP relaxed 17 defect structures with PBEsol, and then, with r²SCAN, the best at each charge that the defect held. A relaxation stops, often at its first step in the second functional, once it is predicted to gain under 4 meV more in the first or 8 meV in the second, and that gain is counted. One that runs out of steps may have up to 50 meV left. The size correction (after Kumagai and Oba) uses a static permittivity of 9.9. Of two sites it is on the one that is lowest at a charge of +2, by 0.06 eV in PBEsol. Its other charges were started only there, and on another site its levels may differ.", "VASP then ran HSE06 on four of the defect's structures and on the perfect cell, with the atoms held. Those are the states that were stable in r²SCAN or might become so, and the hybrid hasn't tested any other charge. The valence-band top is the perfect cell's highest level, moved by r²SCAN's step from its k-point to the true top, and the gap of 2.3 eV is HSE06's by our DFT code.", "As the Fermi level rises through the gap, the defect's charge goes from +2 to +1, then 0. (+2/+1) lies 1.34 eV above the valence-band top and 0.94 eV below the conduction-band bottom. (+1/0) lies 1.46 eV above the valence-band top and 0.81 eV below the conduction-band bottom. No negative state was found to be stable in the gap (though the crossing (0/−1) lies only 0.04 eV inside the conduction band).", "Counting from the valence-band top, the study from r²SCAN's energies, in the same gap, has (+2/+1) at 1.27 eV; (+1/0) at 1.55 eV; (0/−1) at 2.24 eV.", "At a charge of +2, it has 4 P at 2.24 Å, where Al had 4 P at 2.37 Å. At a charge of +1, with one unpaired electron and 85% of the atoms' spin on five P, it has 4 P at 2.31 to 2.35 Å, where Al had 4 P at 2.37 Å. At a charge of 0, it has 3 P at 2.23 Å, where Al had 4 P at 2.37 Å (of which 1 P is now 3.52 Å away), and lies 1.2 Å off the site.", "The charge +1 is stable by only 0.06 eV, which is within this method's error, so it may not be stable at all."]}, "run_times": {"this_property": ["Our DFT code, r²SCAN single point (10 atoms, 48 k-points): 7 s on 4 vCPUs (AMD EPYC).", "Our DFT code, HSE06 single point with band energies (10 atoms, 64 k-points, bands at 2 k-points): 63 s on 16 vCPUs (AMD EPYC).", "Our DFT code, r²SCAN single point with band energies (10 atoms, 144 k-points, bands at 4 k-points): 11 s on 4 vCPUs (AMD EPYC).", "Our DFT code, r²SCAN DFPT Γ-point phonons, permittivity and Born charges with their ground state (10 atoms, 80 k-points, further k-points of its own for the field's response): 35 s on 16 vCPUs (AMD EPYC).", "pydefect, finite-size charge corrections, 20 runs: 2 to 3 s each on 4 vCPUs, summing to 43 s.", "Its runs, timed or not, include those on the perfect crystal, and the semilocal search for the defect's structures."]}}